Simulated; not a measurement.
{"formula": "Ir", "space_group": "Fm-3m", "property": "relaxed structure and ground state", "method": {"name": "B3LYP", "program": "dft", "in_general": "The crystal is relaxed with density functional theory in a plane-wave PAW code, using B3LYP, a hybrid functional that was fitted to molecules, with a fifth of exact exchange, with spin. DFT starts from a learned potential's guess (PET-MAD or PET-OMat) where that lies near the starting structure, and from the starting structure too where the guess goes far. A few collinear magnetic orders are tried wherever a moment survives, and the relaxation keeps the starting symmetry unless such an order lowers it. All this is at 0 K, for perfectly ordered crystals, without zero-point energy, spin–orbit coupling, a Hubbard U or long-range dispersion forces. Here r²SCAN relaxes each crystal first and searches its magnetic orders. B3LYP then relaxes it again on a coarser k-mesh, and its energy is corrected to the usual mesh by the change that r²SCAN shows between the two. In HSE06, where we tested it, that leaves an error of about 2 meV per atom in an insulator, and up to 20 in a metal. Where both functionals give a crystal no moments and a gap of over 0.15 eV, and r²SCAN shows that the coarser mesh displaces its structure, that is corrected in the same way."}, "notes": ["B3LYP began from r²SCAN's result, and ran on a coarser k-mesh. Its energy is corrected to the usual mesh by the change that r²SCAN shows between the two, which in a metal leaves it uncertain by 5 to 20 meV per atom."], "structure": {"cell": {"a": 3.885}, "sites": [["Ir", "4a", 0, 0, 0]], "relaxed_in": "B3LYP", "starting_structure": "a measured one from the Crystallography Open Database", "before_relaxation": {"space_group": "Fm-3m", "cell": {"a": 3.839}, "sites": [["Ir", "4a", 0, 0, 0]]}}, "values": {"volume_Å3_per_atom": 14.66, "density_g_per_cm3": 21.77, "formation_energy_eV_per_atom": 0.0, "band_gap_eV": 0.0, "magnetic_order": "none"}, "measured": ["Measured at an unlisted temperature: a = 3.839 Å (Wyckoff, Crystal Structures, volume 1, 1963; COD 9008470). The relaxed volume is 3.6% larger."], "notes_on_the_results": {"notes": ["Relaxed Ir: space group Fm-3m, 1 atom in the primitive cell, 14.66 Å³ per atom, 21.77 g/cm³", "Neighbours: Ir has 12 Ir at 2.75 Å [cuboctahedron].", "Formation energy: 0.000 eV per atom, from fcc Ir (space group Fm-3m).", "Magnetism: no moments. No lower state with moments came from a search in r²SCAN, or from a start with high spins in B3LYP.", "r²SCAN had relaxed the crystal to 14.20 Å³ per atom.", "Band gap (B3LYP): none, so it is a metal."]}, "run_times": {"this_calculation": ["r²SCAN single point, 7 runs: from 1 s (1 atom, 16×16×16 k-mesh, light settings) to 9 s (2 atoms, 2,048 k-points, spin-polarised, light settings) on 4 vCPUs (AMD EPYC), summing to 23 s.", "r²SCAN relaxation, 2 runs (1 atom): 4 s (18×18×18 k-mesh, 5 steps) and 6 s (24×24×24 k-mesh, 4 steps) on 4 vCPUs (AMD EPYC).", "B3LYP single point, 3 runs (1 atom, 14×14×14 k-mesh): from 33 s to 98 s (spin-polarised) on 16 vCPUs, summing to 3.3 min.", "B3LYP relaxation (1 atom, 14×14×14 k-mesh, 5 steps): 2.1 min on 16 vCPUs (AMD EPYC).", "Together these used 89 vCPU-minutes."]}}